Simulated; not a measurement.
{"formula": "C11H19NO4", "space_group": "P1", "property": "orbital make-up of the electronic states", "method": {"name": "r²SCAN+rVV10, with Löwdin's projections of the states", "program": "our DFT code", "known_error": "In our tests on 61 crystals, our DFT code and VASP agreed within 0.05 eV on a centre and 1 point on a share nine times in ten, but another choice of orbitals often changes a share by 10 to 60% of itself, and typically moves a centre by 0.1 eV, or by 0.3 for an early metal's d and 0.7 for a metal's p."}, "notes": ["Our DFT code projects the states on free atoms' orbitals, made orthogonal by Löwdin's method, and our own script averages over energy, so counts and shares are approximate.", "A shell's centre is the mean energy of the middle 80% of its filled states, over all its element's atoms, and its marks are the means around their 10% and 90% points. Its count includes its share of the bonds, so a formally empty shell has one too.", "Energies are from the valence-band top, and states are counted down to −12 eV. A shell may have gaps between its marks, so its centre is a mean and needn't be a level. Weight in a distant band can pull a mark far out, and the centre too.", "The shares of the highest filled and the lowest empty state are means over any states that are degenerate with them. Those within 0.3 eV can differ, since a flatter band nearby can outweigh that state.", "The rest of the states lies in shells that aren't named, such as most elements' outer s, or in no orbital, as between the atoms.", "The remaining notes are on the crystal's structure and ground state.", "In a crystal of molecules, the gap in r²SCAN+rVV10 was typically 35 to 45% narrower than by G₀W₀ in our tests."], "caution": "Some of these results are doubtful; see the notes after them.", "structure": {"cell": {"a": 5.721, "b": 6.582, "c": 8.276, "alpha": 70.68, "beta": 76.67, "gamma": 84.23}, "sites": [["C", "1a", 0, 0, 0], ["C", "1a", 0.0357, 0.0857, 0.6896], ["C", "1a", 0.0961, 0.2884, 0.1036], ["C", "1a", 0.1862, 0.053, 0.8271], ["C", "1a", 0.248, 0.6389, 0.4091], ["C", "1a", 0.5156, 0.6085, 0.4057], ["C", "1a", 0.6037, 0.3791, 0.4193], ["C", "1a", 0.5743, 0.6797, 0.5484], ["C", "1a", 0.6574, 0.7547, 0.0862], ["C", "1a", 0.8566, 0.9057, 0.779], ["C", "1a", 0.9024, 0.2009, 0.0512], ["H", "1a", 0.0726, 0.8872, 0.1077], ["H", "1a", 0.1386, 0.0786, 0.563], ["H", "1a", 0.153, 0.5543, 0.5419], ["H", "1a", 0.1952, 0.5706, 0.32], ["H", "1a", 0.2902, 0.1927, 0.8077], ["H", "1a", 0.1951, 0.8093, 0.3772], ["H", "1a", 0.3101, 0.9152, 0.8283], ["H", "1a", 0.2926, 0.5333, 0.0374], ["H", "1a", 0.5326, 0.2733, 0.5511], ["H", "1a", 0.4807, 0.5818, 0.6774], ["H", "1a", 0.5408, 0.3239, 0.3268], ["H", "1a", 0.5173, 0.8479, 0.5298], ["H", "1a", 0.6902, 0.9374, 0.7314], ["H", "1a", 0.7995, 0.367, 0.3966], ["H", "1a", 0.767, 0.6657, 0.5434], ["H", "1a", 0.7526, 0.1541, 0.1635], ["H", "1a", 0.8372, 0.3234, 0.9444], ["H", "1a", 0.9345, 0.7516, 0.7656], ["H", "1a", 0.9398, 0.2415, 0.6674], ["O", "1a", 0.1563, 0.4884, 0.0024], ["O", "1a", 0.1935, 0.1863, 0.2231], ["O", "1a", 0.534, 0.6383, 0.0511], ["O", "1a", 0.6568, 0.7591, 0.2465], ["N", "1a", 0.8118, 0.8964, 0.9627]], "relaxed_in": "r²SCAN+rVV10", "starting_structure": "a measured one from the Crystallography Open Database"}, "values": {"filled_shells": {"C 2p": {"electrons_per_atom": 2.7, "centre_eV": -4.5, "lower_mark_eV": -8.0, "upper_mark_eV": -2.3}, "H 1s": {"electrons_per_atom": 0.7, "centre_eV": -4.63, "lower_mark_eV": -9.2, "upper_mark_eV": -2.3}, "O 2p": {"electrons_per_atom": 4.6, "centre_eV": -3.61, "lower_mark_eV": -8.1, "upper_mark_eV": -0.8}, "N 2p": {"electrons_per_atom": 3.5, "centre_eV": -4.38, "lower_mark_eV": -10.1, "upper_mark_eV": 0.0}}, "shares_within_0.3_eV_of_the_valence_band_top_percent": {"N 2p": 49, "O 2p": 25, "C 2p": 14, "H 1s": 10, "the rest": 2}, "shares_within_0.3_eV_of_the_conduction_band_bottom_percent": {"C 2p": 52, "O 2p": 32, "H 1s": 7, "the rest": 9}, "shares_of_the_highest_filled_state_percent": {"N 2p": 49, "O 2p": 23, "C 2p": 15, "H 1s": 11, "the rest": 2}, "shares_of_the_lowest_empty_state_percent": {"C 2p": 50, "O 2p": 31, "H 1s": 8, "the rest": 11}}, "ground_state": {"method": "r²SCAN+rVV10", "program": "our DFT code", "energy_above_hull_meV_per_atom": 112, "magnetic_order": "none"}, "notes_on_the_results": {"notes": ["What a shell has below the lowest energy that is counted, as in the 2s bands of N, O and F, is left out, so its count can be short. That limit may run through a band here, so the marks and centres of N 2p may depend on it.", "The remaining notes are on the crystal's structure and ground state.", "Its volume ends 10% smaller than in the measured structure from which it began. The calculation leaves out thermal and zero-point expansion."]}, "run_times": {"this_property": ["Our DFT code, r²SCAN+rVV10 single point with density of states (35 atoms, 80 k-points, 720-point k-mesh for the density of states): 1.8 min on 16 vCPUs (AMD EPYC)."]}}